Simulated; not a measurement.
{"what": "One Ar atom of 75 eV hits bare Mo(110), along the normal, as an ion from a plasma would", "aimed_at": "a point 0.1 Å from the highest Mo atom", "series": "Other records change one of the energy, the projectile, the angle, the aim and the surface.", "method": "Born–Oppenheimer dynamics on r²SCAN forces from plane-wave PAW DFT in VASP, at a cutoff of 400 eV, with the PAW files Mo_sv_GW and Ar_GW, the Γ point, Gaussian smearing of 0.2 eV and no dipole correction. Our script moved the atoms by velocity Verlet, with a varying time step. The slab was relaxed in r²SCAN, to forces of 0.03 eV/Å, and starts at rest, with no thermal or zero-point motion. The Ar arrives as a neutral atom with 75 eV far from the surface, and stands for an ion that has been neutralised on its way in. The atoms at the slab's back are on weak springs, with friction and a mass of at least 16 daltons, so that they take up the shock as a deep solid would. Atoms over 5.4 Å to the side of the first contact have a weaker friction, which takes up what would have spread sideways, unless the projectile has touched them or they're off their sites. Spin-polarised states are tried as atoms come loose, but only for H and for those with two or more unpaired electrons when free, and not always for fast ones, which can be taken out from 1 Å beyond a bond's length. If a trial's state is lower, and the atom or group that gains the moment is loose, that gets the difference back as motion, having been pulled back by too high a state. Otherwise the difference is lost. Whatever comes clear of the slab is taken out of the cell, and its energy is corrected for the rest of its way by calculating it and the slab apart. The run ends 60 fs after the last atom had 1 eV or was on its way out, or at a limit of time or steps. It goes on for up to 510 fs after the hardest collision while a halogen, or a projectile heavier than He, is driven in and most of the energy is potential, since it may then rebound. If a bond has changed, an atom other than H is over 2 Å from its place, or the slab has gained or lost an atom, it's then relaxed with its back held, which is a sudden quench.", "surface": "The slab was cut from the bulk crystal, with 5 atomic layers. The lowest 2 are held at the bulk's places. For this impact it was repeated sideways, to 2.17 times the area. The cell is Mo₁₃₀, over 182 Å², and 8.8 Å thick. Here only 26 atoms count as its back, and the rest are free.", "known_errors": "This is one trajectory, and no yield or mean. The first collision changes smoothly with the aim and the energy, but what leaves and what damage stays can change wholly with a shift of a few tenths of an Å, as a real surface's vibrations would bring. The surface is undamaged, where one under a plasma is soon disordered. The electrons stay in their ground state, so an ion's neutralisation energy and any heating of the electrons are left out. The usual cells' sizes and frictions were tested with the learned potential NEP89 and a ZBL repulsion, on 780 impacts of Ar at 25 to 75 eV on 13 surfaces, against cells of about 800 to 1,500 atoms, which for the amorphous ones were wider but no deeper. The projectile's fate was the same in 97%, and the energy that it kept differed by a mean 0.4% of the impact's. Where either cell lost an atom off its top, both lost as many in about 70%. The counts of broken bonds differed by 28% of their mean. In r²SCAN this method passed our check against measured scattering and trapping of noble gases on Pt and W, which doesn't test damage or sputtering. For Xe of 4 to 14 eV on Pt(111), the 89 of 96 trajectories that left at the measured angles lost a mean 47% of their energy, against 53% measured at 800 K (Rettner, Barker and Bethune, Phys. Rev. Lett. 67, 2183 (1991), read off a later replot). Their mean error was 11% of the loss, and 34% of its larger changes, of which 94% had the right sign. That met the mark that we had set beforehand. Of He atoms of 8, 15 and 25 eV on W(100), in a narrower cell of 64 atoms with the c(2×2) reconstruction, 0 of 32, 4 of 32, 9 of 32 weren't reflected, which a thin slab and a short run overstate, against 1%, 6%, 20% measured (van Gorkum and Kornelsen, Radiat. Eff. 52, 25 (1980)). That met the mark that we had set beforehand.", "doubts": ["Some of these results are doubtful; see the notes after them."], "depths": "Depths count down from the host's top, which is the highest atom of its own elements in the slab at rest, outside any loose molecule, and are negative above that. Bonds are judged by distance.", "first_atoms_near_the_line_of_flight_in_r²SCAN": [{"atom": "Mo", "depth_Å": 0.0, "off_the_line_by_Å": 0.1, "bonded_to": "10 Mo", "its_shortest_bond_Å": 2.64, "Bader_charge_e": -0.06}, {"atom": "Mo", "depth_Å": 2.12, "off_the_line_by_Å": 1.47, "bonded_to": "14 Mo", "its_shortest_bond_Å": 2.64, "Bader_charge_e": 0.06}, {"atom": "Mo", "depth_Å": 2.12, "off_the_line_by_Å": 1.67, "bonded_to": "14 Mo", "its_shortest_bond_Å": 2.64, "Bader_charge_e": 0.06}, {"atom": "Mo", "depth_Å": 4.37, "off_the_line_by_Å": 0.1, "bonded_to": "14 Mo", "its_shortest_bond_Å": 2.72, "Bader_charge_e": 0.02}], "outcome_in_r²SCAN": "The Ar is reflected, and keeps 16.51 eV (22.0% of its energy). Nothing else leaves within 701 fs. Once relaxed, atoms of the slab that have moved by over 1 Å: 3 Mo (the deepest began 2.1 Å beneath the host's top), of which 2 took a like atom's place. The furthest move is 2.64 Å. Bonds between its remaining atoms that are broken: 16 Mo–Mo. New ones: 10 Mo–Mo (2.66 to 3.21 Å).", "the_trajectory_in_r²SCAN": {"fs": 701, "steps": 171, "the_projectile's_greatest_depth_Å": -1.09, "its_closest_approaches_Å": {"Mo": 1.23}, "what_came_clear": [{"what": "Ar", "through": "the top", "clear_after_fs": 56, "kinetic_energy_far_away_eV": 16.51, "degrees_from_the_normal": 17, "turned_by_degrees": 163, "cost_of_the_rest_of_its_way_when_taken_out_eV": 0.03}], "greatest_kinetic_energy_of_one_of_the_slab's_atoms_eV": {"Mo": {"in_the_trajectory": 54.37, "from_a_head-on_collision_of_two_free_atoms": 62.26}}, "where_the_energy_is_at_the_end_eV": {"the_motion_of_all_that_left": 16.52, "the_motion_of_all_that_stayed": 8.56, "potential_energy": 11.59, "taken_up_by_friction": 38.89, "lost_by_the_total's_error": -0.55}, "some_steps": {"columns": ["fs", "the projectile's depth, Å", "its kinetic energy, eV", "its nearest atom, Å", "the slab's kinetic energy, eV", "the potential energy, eV"], "rows": [[0.7, -4.17, 75.03, "Mo 4.17", 0.0, -0.03], [4.1, -3.52, 75.03, "Mo 3.52", 0.0, -0.03], [7.5, -2.87, 74.92, "Mo 2.87", 0.0, 0.09], [10.9, -2.22, 73.77, "Mo 2.22", 0.0, 1.21], [14.5, -1.58, 60.26, "Mo 1.59", 0.25, 14.31], [17.8, -1.13, 9.43, "Mo 1.23", 11.95, 54.2], [22.6, -1.25, 11.72, "Mo 1.76", 53.15, 10.3], [30.3, -1.86, 15.97, "Mo 3.12", 45.77, 13.85], [37.5, -2.48, 16.42, "Mo 3.47", 40.12, 19.07], [44.8, -3.1, 16.54, "Mo 3.90", 42.95, 16.07], [52.1, -3.72, 16.55, "Mo 4.36", 36.51, 22.51], [95.5, null, null, null, 22.44, 36.15], [682.9, null, null, null, 8.53, 12.15]]}}, "the_hardest_collision": {"about": "The step with the greatest force on the projectile, before anything had left. Its potential energy counts from the slab at rest and the projectile far away, and is a single point in each method on r²SCAN's structures. ", "fs": 17.8, "depth_Å": -1.13, "nearest_atom": "Mo", "distance_Å": 1.23, "r²SCAN_force_eV_per_Å": 204.2, "the_projectile's_kinetic_energy_eV": 9.43, "potential_energy_eV": {"r²SCAN": 54.2, "r²SCAN+rVV10": 54.02, "PBEsol": 52.87, "RPBE": 54.78}, "the_methods'_spread": "1.91 eV, which is 3% of the impact's energy"}, "afterwards": {"about": "The slab was relaxed in r²SCAN to forces of 0.05 eV/Å, which can leave a few tenths of an eV of strain. The lasting energy is that of this slab, and of each atom or group that was taken out, relaxed and at rest, over the untouched slab's and the free projectile's. The other methods' are single points on r²SCAN's structures. One k-point couples the damage to its periodic images, so each method's value includes +0.54 eV, by which a shifted 2×2 mesh changes r²SCAN's on the same structures.", "lasting_energy_eV (negative is downhill)": {"r²SCAN": 2.99, "r²SCAN+rVV10": 3.08, "PBEsol": 3.06, "RPBE": 2.81}, "methods_on_its_sign": "they agree", "starting_places_with_no_like_atom_within_1_Å": "1 Mo", "the_furthest_moves_of_over_1_Å": ["Mo from -0.09 -0.03 0.00 to -1.46 -0.69 -2.16", "Mo from -1.52 -0.70 -2.12 to -2.97 -1.40 -0.04", "Mo from -2.94 -1.37 0.00 to -4.37 -2.01 1.80"]}, "starting_structure": {"about": "36 atoms at and beneath the first contact, relaxed in r²SCAN. All places are in Cartesian Å, with x and y from the aim, and z from the host's top. The line of flight crosses x = y = 0 at z = 0.00.", "cell": [[8.532, -10.725, 0.0], [13.745, 4.022, 0.0], [0.0, 0.0, 22.8]], "atoms": ["Mo -0.09 -0.03 0.00", "Mo 2.28 -1.37 0.00", "Mo 0.38 2.65 0.00", "Mo -0.57 -2.71 0.00", "Mo -2.46 1.31 0.00", "Mo 2.75 1.31 0.00", "Mo -2.94 -1.37 0.00", "Mo 1.80 -4.06 0.00", "Mo -1.99 3.99 0.00", "Mo 5.12 -0.03 0.00", "Mo 3.22 3.99 0.00", "Mo -3.41 -4.06 0.00", "Mo -5.31 -0.03 0.00", "Mo 4.65 -2.72 0.00", "Mo 0.85 5.33 0.00", "Mo 1.33 0.64 -2.12", "Mo -1.52 -0.70 -2.12", "Mo 0.85 -2.04 -2.12", "Mo -1.04 1.98 -2.12", "Mo 3.70 -0.70 -2.12", "Mo 1.80 3.32 -2.12", "Mo -1.99 -3.39 -2.12", "Mo -3.89 0.64 -2.12", "Mo 4.17 1.98 -2.12", "Mo 3.22 -3.39 -2.12", "Mo -0.57 4.66 -2.12", "Mo 0.38 -4.73 -2.12", "Mo -3.41 3.32 -2.12", "Mo -4.36 -2.04 -2.12", "Mo -0.09 -0.03 -4.37", "Mo 2.28 -1.37 -4.37", "Mo 0.38 2.65 -4.37", "Mo -0.57 -2.71 -4.37", "Mo -2.46 1.31 -4.37", "Mo 2.75 1.31 -4.37", "Mo -2.94 -1.37 -4.37"]}, "notes_on_the_results": {"doubts": ["The run reached its limit of time at 701 fs, so more might yet have happened."]}, "run_times": ["r²SCAN relaxation in VASP, 2 runs (130 atoms): 4,029 to 4,378 s each on 32 vCPUs (AMD EPYC).", "single points of a free atom or molecule in VASP, in several spin states (r²SCAN) (1 atoms): 32 s on 16 vCPUs (AMD EPYC).", "a leg of a r²SCAN trajectory in VASP, 4 runs (131 atoms): 5,309 to 12,213 s each on 32 vCPUs (AMD EPYC, Intel Xeon).", "single points in VASP (r²SCAN, r²SCAN+rVV10, PBEsol, RPBE), 3 runs (130 to 131 atoms): 1,339 to 2,795 s each on 32 vCPUs (AMD EPYC).", "single points of a free atom or molecule in VASP, in several spin states (r²SCAN, r²SCAN+rVV10, PBEsol, RPBE) (1 atoms): 54 s on 16 vCPUs (AMD EPYC).", "r²SCAN relaxation in VASP, after an impact (130 atoms): 4,257 s on 32 vCPUs (AMD EPYC).", "single point in VASP (r²SCAN), 2 runs (130 atoms): 3,817 to 5,782 s each on 32 vCPUs (AMD EPYC, Intel Xeon).", "r²SCAN single point in VASP, with Bader's charges by critic2 (130 atoms): 1,314 s on 32 vCPUs (AMD EPYC)."]}